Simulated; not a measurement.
{"material": "Ag(001) on Si₂N₂O(010) (sinoite structure)", "family": "metal films on covalent crystals", "design": {"metal": "Ag(001)", "substrate": "Si2N2O(010)"}, "interface": "Ag(001) on Si₂N₂O(010) (sinoite structure)", "metal_structure": "fcc", "model": "A clean film on a clean face, at 0 K. It is strained to a common cell with at least six of its atoms to a layer, and never to a smaller one or a multiple of that, even where the two lattices match, so it usually meets the face at many different sites. The work of adhesion is the work to part them, or twice the metal's surface energy if that is less. The contact angle follows from it by the Young–Dupré equation.", "method": "r²SCAN+rVV10 with PAW at 450 eV, in the DFT code. The learned potential PET-MAD searched for the face's reconstruction and the film's placing, and DFT relaxed the lowest that it found, with the ceramic's lower half held and the film's outer layers rigid. There is no dipole correction. Each material's crystal and surface energy, and an insulator's band edges, were calculated once beforehand, and aren't among this design's timed runs.", "check_against_measurements": {"summary": "This method failed its check. The work of adhesion was compared with published wetting, mostly read at second hand. Nearly all is of liquid drops, whose works were divided by 0.78, the median ratio of the liquids' measured tensions to the calculated surface energies. On 27 pairs, changes were 0.65 J/m² off, where 0.45 was allowed and predicting none gives 0.61, and the values were 0.7 J/m² too high on average, perhaps because the measured faces were oxidised. Changes of metal on one crystal were 0.44 off, against 0.70, and changes of crystal 0.92, against 0.36. The angle was not scored, and the height and the barrier are unchecked. Only six of the listed crystals were compared, and no film of Sb, Bi or a compound.", "properties": {}}, "work_of_adhesion_J_per_m2": 1.19, "work_to_part_J_per_m2": 1.19, "work_to_part_before_sides_relax_J_per_m2": 1.9, "work_to_part_by_PET_MAD_J_per_m2": 0.85, "given_back_as_sides_relax_J_per_m2": {"film": 0.05, "ceramic": 0.66}, "contact_angle_degrees": 95, "metal_surface_energy_J_per_m2": 1.29, "ceramic_surface_energy_mean_of_both_faces_J_per_m2": 2.42, "first_layer_above_highest_ceramic_atom_angstrom": 1.83, "first_layer_to_nearest_ceramic_atom": {"Ag–N": {"least_angstrom": 2.23, "mean_angstrom": 2.65, "film_atoms": 10, "film_atoms_near_the_least": 7, "near_means_within_angstrom": 0.35}, "Ag–Si": {"least_angstrom": 2.47, "mean_angstrom": 2.83, "film_atoms": 10, "film_atoms_near_the_least": 5, "near_means_within_angstrom": 0.35}, "Ag–O": {"least_angstrom": 2.7, "mean_angstrom": 3.25, "film_atoms": 10, "film_atoms_near_the_least": 3, "near_means_within_angstrom": 0.35}}, "in_the_top_angstrom_of_a_cell_of_the_bare_face": "2 N, 2 O and 2 Si", "area_angstrom2": 85.9, "film_principal_strains": [0.0633, -0.027], "angle_as_laid_between_film_shortest_in_plane_bond_and_face_shortest_repeat_degrees": 17.0, "k_mesh": [3, 3, 1], "electron_barrier_with_HSE06_edges_eV": 4.12, "ceramic_HSE06_gap_on_its_mesh_eV": 6.68, "barrier_range_over_the_middle_atoms_eV": 0.27, "barrier_definition": "The bulk's HSE06 conduction edge, lined up on the electrostatic potential at the slab's middle atoms, less the slab's r²SCAN+rVV10 Fermi level. The range is the span of those atoms' line-ups. That span is between single sites of a thin, relaxed slab, and isn't the mean's error. In 173 test designs the innermost atoms alone moved the mean by at most about 0.25 eV.", "bulk_HSE06_and_r2SCAN_edges_seconds_on_16_CPUs": 11, "crystals": ["Si₂N₂O is indexed in Cmc21, with a = 8.867 Å, b = 5.481 Å, c = 4.845 Å, as DFT relaxed it. It started from the Crystallography Open Database's entry 2000185, which PET-MAD relaxed first."], "structure_relaxed_by_PET_MAD": {"cell_angstrom": [[-8.867, 0.0, 0.0], [0.0, -9.69, 0.0], [0.0, 0.0, 25.95]], "elements": ["N", "N", "N", "N", "Si", "Si", "Si", "Si", "O", "O", "O", "O", "Si", "Si", "Si", "Si", "N", "N", "N", "N", "N", "N", "N", "N", "Si", "Si", "Si", "Si", "O", "O", "O", "O", "Si", "Si", "Si", "Si", "N", "N", "N", "N", "N", "N", "N", "N", "Si", "Si", "Si", "Si", "O", "O", "O", "O", "Si", "Si", "Si", "Si", "N", "N", "N", "N", "Ag", "Ag", "Ag", "Ag", "Ag", "Ag", "Ag", "Ag", "Ag", "Ag", "Ag", "Ag", "Ag", "Ag", "Ag", "Ag", "Ag", "Ag", "Ag", "Ag", "Ag", "Ag", "Ag", "Ag", "Ag", "Ag", "Ag", "Ag", "Ag", "Ag", "Ag", "Ag", "Ag", "Ag", "Ag", "Ag", "Ag", "Ag", "Ag", "Ag"], "positions_angstrom": [[-6.323, -0.723, 5.5], [-6.323, -5.568, 5.5], [-2.544, -0.723, 5.5], [-2.544, -5.568, 5.5], [-5.902, -2.215, 5.893], [-5.902, -7.06, 5.893], [-2.966, -2.215, 5.892], [-2.966, -7.06, 5.892], [-4.434, -2.824, 5.568], [-4.434, -7.669, 5.568], [-0.0, -0.122, 6.425], [-0.0, -4.967, 6.425], [-7.265, -4.863, 6.689], [-7.265, -0.018, 6.689], [-1.602, -4.863, 6.689], [-1.602, -0.018, 6.689], [-6.849, -3.183, 6.904], [-6.849, -8.028, 6.904], [-2.018, -3.183, 6.904], [-2.018, -8.028, 6.904], [-1.917, -0.745, 8.267], [-1.917, -5.59, 8.267], [-6.95, -0.745, 8.267], [-6.95, -5.59, 8.267], [-1.562, -2.421, 8.415], [-1.562, -7.266, 8.415], [-7.304, -2.42, 8.415], [-7.304, -7.265, 8.415], [0.0, -2.687, 8.77], [0.0, -7.532, 8.77], [-4.434, -0.271, 9.165], [-4.434, -5.1, 9.117], [-2.872, -4.844, 9.483], [-2.858, -9.695, 9.507], [-5.998, -4.842, 9.494], [-6.003, -9.695, 9.497], [-2.525, -3.167, 9.632], [-2.511, -8.017, 9.637], [-6.36, -3.167, 9.646], [-6.348, -8.017, 9.635], [-6.401, -0.754, 11.025], [-6.298, -5.597, 11.019], [-2.52, -0.75, 11.034], [-2.503, -5.608, 11.009], [-6.041, -2.441, 11.198], [-6.0, -7.283, 11.176], [-2.856, -2.435, 11.182], [-2.838, -7.293, 11.181], [-4.444, -2.646, 11.506], [-4.424, -7.536, 11.509], [-0.048, -0.329, 11.962], [0.062, -5.149, 11.803], [-7.242, -4.827, 12.24], [-7.373, -9.568, 12.131], [-1.478, -4.747, 12.072], [-1.635, -9.67, 12.308], [-6.895, -3.194, 12.445], [-6.984, -7.966, 12.382], [-1.858, -3.153, 12.341], [-1.958, -8.019, 12.429], [-12.515, -8.171, 14.248], [-9.937, -6.837, 14.124], [-7.145, -6.321, 14.242], [-13.43, -5.281, 14.306], [-11.574, -10.971, 14.305], [-8.957, -10.076, 14.577], [-6.273, -9.256, 14.377], [-10.875, -4.178, 14.454], [-8.198, -12.849, 14.366], [-14.285, -12.053, 14.265], [-14.258, -7.24, 16.332], [-11.65, -6.18, 16.35], [-8.981, -5.253, 16.273], [-6.345, -4.337, 16.314], [-13.372, -10.104, 16.329], [-10.773, -9.014, 16.382], [-8.103, -8.067, 16.355], [-12.61, -12.934, 16.377], [-9.89, -12.029, 16.44], [-7.153, -11.092, 16.409], [-12.532, -8.142, 18.412], [-9.872, -7.173, 18.412], [-7.212, -6.204, 18.412], [-13.418, -5.235, 18.412], [-11.645, -11.049, 18.412], [-8.985, -10.08, 18.412], [-6.325, -9.111, 18.412], [-10.758, -4.266, 18.412], [-8.098, -12.987, 18.412], [-14.305, -12.018, 18.412], [-14.305, -7.173, 20.45], [-11.645, -6.204, 20.45], [-8.985, -5.235, 20.45], [-6.325, -4.266, 20.45], [-13.418, -10.08, 20.45], [-10.758, -9.111, 20.45], [-8.098, -8.142, 20.45], [-12.532, -12.987, 20.45], [-9.872, -12.018, 20.45], [-7.212, -11.049, 20.45]]}, "structure_relaxed_by_DFT": {"cell_angstrom": [[-8.867, 0.0, 0.0], [0.0, -9.69, 0.0], [0.0, 0.0, 25.95]], "elements": ["N", "N", "N", "N", "Si", "Si", "Si", "Si", "O", "O", "O", "O", "Si", "Si", "Si", "Si", "N", "N", "N", "N", "N", "N", "N", "N", "Si", "Si", "Si", "Si", "O", "O", "O", "O", "Si", "Si", "Si", "Si", "N", "N", "N", "N", "N", "N", "N", "N", "Si", "Si", "Si", "Si", "O", "O", "O", "O", "Si", "Si", "Si", "Si", "N", "N", "N", "N", "Ag", "Ag", "Ag", "Ag", "Ag", "Ag", "Ag", "Ag", "Ag", "Ag", "Ag", "Ag", "Ag", "Ag", "Ag", "Ag", "Ag", "Ag", "Ag", "Ag", "Ag", "Ag", "Ag", "Ag", "Ag", "Ag", "Ag", "Ag", "Ag", "Ag", "Ag", "Ag", "Ag", "Ag", "Ag", "Ag", "Ag", "Ag", "Ag", "Ag"], "positions_angstrom": [[-6.323, -0.723, 5.5], [-6.323, -5.568, 5.5], [-2.544, -0.723, 5.5], [-2.544, -5.568, 5.5], [-5.902, -2.215, 5.893], [-5.902, -7.06, 5.893], [-2.966, -2.215, 5.892], [-2.966, -7.06, 5.892], [-4.434, -2.824, 5.568], [-4.434, -7.669, 5.568], [-0.0, -0.122, 6.425], [-0.0, -4.967, 6.425], [-7.265, -4.863, 6.689], [-7.265, -0.018, 6.689], [-1.602, -4.863, 6.689], [-1.602, -0.018, 6.689], [-6.849, -3.183, 6.904], [-6.849, -8.028, 6.904], [-2.018, -3.183, 6.904], [-2.018, -8.028, 6.904], [-1.917, -0.745, 8.267], [-1.917, -5.59, 8.267], [-6.95, -0.745, 8.267], [-6.95, -5.59, 8.267], [-1.562, -2.421, 8.415], [-1.562, -7.266, 8.415], [-7.304, -2.42, 8.415], [-7.304, -7.265, 8.415], [0.0, -2.687, 8.77], [0.0, -7.532, 8.77], [-4.432, -0.275, 9.137], [-4.433, -5.107, 9.1], [-2.877, -4.845, 9.473], [-2.863, -9.699, 9.504], [-5.995, -4.84, 9.487], [-5.995, -9.694, 9.487], [-2.528, -3.169, 9.624], [-2.509, -8.021, 9.635], [-6.356, -3.164, 9.641], [-6.342, -8.015, 9.628], [-6.382, -0.746, 11.02], [-6.28, -5.588, 11.013], [-2.547, -0.752, 11.034], [-2.492, -5.611, 10.995], [-6.034, -2.433, 11.187], [-5.989, -7.27, 11.162], [-2.862, -2.435, 11.171], [-2.837, -7.291, 11.172], [-4.442, -2.667, 11.504], [-4.42, -7.531, 11.5], [-0.067, -0.246, 11.788], [0.094, -5.113, 11.763], [-7.208, -4.821, 12.259], [-7.396, -9.547, 12.083], [-1.446, -4.739, 12.027], [-1.635, -9.673, 12.304], [-6.868, -3.178, 12.452], [-6.968, -7.96, 12.365], [-1.86, -3.16, 12.327], [-2.005, -8.025, 12.446], [-12.572, -8.149, 14.192], [-9.954, -6.908, 14.143], [-7.191, -6.333, 14.211], [-13.503, -5.264, 14.277], [-11.575, -11.004, 14.259], [-8.975, -10.101, 14.48], [-6.307, -9.224, 14.346], [-10.918, -4.213, 14.406], [-8.208, -12.86, 14.338], [-14.284, -12.049, 14.22], [-14.29, -7.235, 16.257], [-11.684, -6.191, 16.254], [-9.007, -5.25, 16.205], [-6.379, -4.32, 16.243], [-13.392, -10.103, 16.237], [-10.795, -9.029, 16.273], [-8.145, -8.073, 16.271], [-12.629, -12.928, 16.296], [-9.904, -12.032, 16.355], [-7.178, -11.079, 16.31], [-12.554, -8.138, 18.276], [-9.894, -7.169, 18.276], [-7.234, -6.2, 18.276], [-13.441, -5.231, 18.276], [-11.668, -11.045, 18.276], [-9.008, -10.076, 18.276], [-6.348, -9.107, 18.276], [-10.781, -4.262, 18.276], [-8.121, -12.983, 18.276], [-14.328, -12.014, 18.276], [-14.328, -7.169, 20.313], [-11.668, -6.2, 20.313], [-9.008, -5.231, 20.313], [-6.348, -4.262, 20.313], [-13.441, -10.076, 20.313], [-10.781, -9.107, 20.313], [-8.121, -8.138, 20.313], [-12.555, -12.983, 20.313], [-9.894, -12.014, 20.313], [-7.234, -11.045, 20.313]]}, "run_times": ["search of a film's placings with PET-MAD (100 atoms): 83 s on 16 vCPUs (AMD EPYC).", "r²SCAN+rVV10 relaxation of a slab, 5 runs (40 to 100 atoms): 84 to 276 s each on 16 vCPUs (Intel Xeon).", "r²SCAN+rVV10 levels of a slab (100 atoms): 68 s on 16 vCPUs (AMD EPYC)."]}